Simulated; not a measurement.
{"formula": "MnNi14Ge", "space_group": "P4/mmm", "property": "relaxed structure and formation energy", "method": {"name": "r²SCAN", "program": "dft", "known_error": "On magnetic metals in our tests, it missed measured formation enthalpies by 0.08 eV per atom and volumes by 2% on average. Its competing phases and elements may have used any of our builds. Put on one zero, their energies agreed within 0.13 meV per atom in nine of ten, but about one magnetic run in fifty ended in another state."}, "notes": ["A learned potential took the relaxation's first steps, and DFT finished it. No distortion of lower symmetry was looked for, except any that an order of spins or orbitals brings, so the crystal may be unstable against one.", "The hull is built from a list of measured and predicted phases of these elements, in the same method. Most of those were relaxed by a learned potential and then loosely by DFT, which in a few left the potential's cell as it was.", "In our tests the cohesive energies of 22 transition metals missed by 0.4 eV per atom on average, and a compound carries its elements' errors in proportion.", "The states at the Fermi level are averaged over about 0.1 eV.", "A label such as Ni1 counts that element's sites, in the structure's order.", "The formation energy is relative to antiferromagnetic δ-Mn (lower in r²SCAN than its usual form), ferromagnetic fcc Ni and diamond Ge.", "Our list of phases has no other structure of this formula, so none was compared.", "r²SCAN can give a metal moments that are too large, or that the real one lacks, and can choose the wrong order."], "structure": {"cell": {"a": 4.967, "c": 7.033}, "sites": [["Mn", "1a", 0, 0, 0], ["Ni", "1b", 0, 0, 0.5], ["Ni", "1d", 0.5, 0.5, 0.5], ["Ni", "2e", 0, 0.5, 0.5], ["Ni", "2f", 0, 0.5, 0], ["Ni", "8r", 0.2506, 0.2506, 0.2555], ["Ge", "1c", 0.5, 0.5, 0]], "relaxed_in": "r²SCAN", "before_relaxation": {"source": "a calculated one from the Alexandria database", "space_group": "P4/mmm", "cell": {"a": 5.026, "c": 7.056}, "sites": [["Mn", "1a", 0, 0, 0], ["Ni", "1b", 0, 0, 0.5], ["Ni", "1d", 0.5, 0.5, 0.5], ["Ni", "2e", 0, 0.5, 0.5], ["Ni", "2f", 0, 0.5, 0], ["Ni", "8r", 0.2499, 0.2499, 0.2539], ["Ge", "1c", 0.5, 0.5, 0]]}}, "values": {"formation_energy_eV_per_atom": -0.081, "energy_above_hull_meV_per_atom": 31, "cohesive_energy_eV_per_atom": 4.6, "band_gap_eV": 0.0, "states_at_fermi_level_per_eV_per_atom": 1.16, "unenhanced_sommerfeld_coefficient_mJ_per_K2_per_mol_of_atoms": 2.73, "density_g_per_cm3": 9.09, "volume_Å3_per_atom": 10.84, "magnetic_order": "ferromagnetic", "kind_of_order_is_decided_in_this_method": true, "net_moment_μB_per_formula_unit": 12.41, "dimensions_of_bonding": 3, "is_polar": false, "nearest_neighbours_Å": {"Ni–Ni": 2.45, "Mn–Ni": 2.48, "Ni–Ge": 2.48}, "neighbours": {"Mn": "12 Ni (4 at 2.48 and 8 at 2.52 Å) [cuboctahedron]", "Ni1, Ni2 and Ni3": "12 Ni at 2.45 to 2.48 Å [cuboctahedron]", "Ni4": "2 Mn at 2.48 Å, 2 Ge at 2.48 Å and 8 Ni at 2.51 Å [cuboctahedron]", "Ni5": "10 Ni at 2.45 to 2.51 Å, 1 Ge at 2.51 Å and 1 Mn at 2.52 Å [cuboctahedron]", "Ge": "12 Ni (4 at 2.48 and 8 at 2.51 Å) [cuboctahedron]"}, "shortest_distances_of_other_pairs_Å": {"Mn–Ge": 3.51}, "lowest_mixture_of_other_formulas": [{"formula": "Ni", "share_of_atoms": 0.5}, {"formula": "Ni3Ge", "space_group": "Pm-3m", "share_of_atoms": 0.25, "formation_energy_eV_per_atom": -0.244, "structure_is_from": "the Materials Project"}, {"formula": "MnNi3", "space_group": "Pm-3m", "share_of_atoms": 0.25, "formation_energy_eV_per_atom": -0.203, "structure_is_from": "the Materials Project"}], "energy_above_that_mixture_meV_per_atom": 31}, "notes_on_the_results": {"notes": ["The relaxed crystal is itself among the listed phases, one from Alexandria."]}, "run_times": {"relaxation_and_ground_state": ["The learned potential PET-OMat, first guess at the structure, which DFT may not use (16 atoms): 8 s on 4 vCPUs (AMD EPYC).", "r²SCAN single point, 3 runs (16 atoms, spin-polarised): from 18 s to 21 s (both of those: 256 k-points, light settings) on 4 vCPUs (AMD EPYC), summing to 60 s.", "r²SCAN single point, 3 runs (spin-polarised): from 22 s (32 atoms, 128 k-points, light settings) to 98 s (32 atoms, 432 k-points) on 16 vCPUs, summing to 2.6 min.", "r²SCAN relaxation, 3 runs (spin-polarised): from 16 s (16 atoms, 216 k-points, 4 steps) to 82 s (32 atoms, 432 k-points, 4 steps) on 16 vCPUs (AMD EPYC), summing to 3.0 min.", "r²SCAN single point, 5 runs (spin-polarised, light settings): from 34 s (32 atoms, 128 k-points) to 2.7 min (64 atoms, 64 k-points) on 16 vCPUs (AMD EPYC), summing to 5.9 min.", "r²SCAN single point with band energies (16 atoms, 1,210 k-points, bands at 144 k-points, spin-polarised): 44 s on 16 vCPUs (AMD EPYC).", "Together these used 3.3 vCPU-hours."]}}